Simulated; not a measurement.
{"formula": "Sr3(BO3)P", "space_group": "P6_3/mmc", "property": "vacancy", "of": {"defect": "Sr vacancy", "site": ["Sr", "4f", "1/3", "2/3", 0.6009], "charge": 0}, "method": {"name": "r²SCAN supercell, relaxed in a fixed cell", "program": "dft", "known_error": "In 25 pure metals the vacancy's energy was 0.3 eV from the measured one on average and up to 1.1 eV off, and five vacancies other than O's in compounds with a gap were 0.2 to 1.1 eV too low; no alloy or metallic compound was checked, and of magnetic compounds only two oxides, whose O vacancies were 0.3 and 0.9 eV too high."}, "notes": ["It is in a supercell of 64 atoms that repeats every 10.5 Å.", "In the compound the chemical potential of Sr is at most its element's, and wherever it is lower, the vacancy costs less by as much.", "Only the neutral defect was calculated, though in a crystal with a gap a charged one may cost less.", "An element's sites are numbered in the order in which the structure lists them.", "The remaining notes are on the crystal's structure and ground state.", "The gap in r²SCAN is typically 20 to 30% too narrow, by our tests."], "caution": "Some of these results are doubtful; see the notes after them.", "values": {"formation_energy_with_its_atom_put_in_its_element_eV": 4.99, "the_same_with_no_atom_moved_eV": 6.36, "element_as": "fcc Sr (space group Fm-3m, ferromagnetic in r²SCAN, unlike the real metal; the moments lower that metal by about 8 meV per Sr atom)", "change_of_net_moment_muB": null}, "structure": {"cell": {"a": 5.262, "c": 12.742}, "sites": [["Sr", "2b", 0, 0, 0.25], ["Sr", "4f", "1/3", "2/3", 0.6009], ["B", "2c", "1/3", "2/3", 0.25], ["P", "2a", 0, 0, 0], ["O", "6h", 0.4845, 0.969, 0.25]], "relaxed_in": "r²SCAN", "starting_structure": "a measured one from the Crystallography Open Database"}, "ground_state": {"method": "r²SCAN", "program": "dft", "energy_above_hull_meV_per_atom": 0, "magnetic_order": "none"}, "notes_on_the_results": {"notes": ["Of the sites that DFT relaxed, the cheapest is Sr2.", "Relaxing moves the nearest atoms: 3 O by 0.35 Å outwards.", "It has no moment. A state with 2.0 μB lies 0.13 eV lower in this cell. It was set aside, since it lies higher once each has its estimated correction for band filling. That estimate is rough for such a vacancy, so its moment is unsure. The crystal's gap in r²SCAN is 2.57 eV, and the vacancy leaves 2.0 holes in the valence band or near it. Electrons or holes crowd the band of so small a cell, and an estimate of that, 0.40 eV, has been taken off the energy. Even so, the vacancy's energy can lie 0.5 eV from a lone one's.", "Many real oxides, nitrides and halides trap a hole on one or two anions beside a cation's vacancy, and a functional without exact exchange tends to spread it. So such a vacancy's empty levels may lie much deeper in the gap, and nothing here shows that it is a shallow acceptor.", "A learned potential (PET-OMat) gave DFT its first guesses, and found no other low minimum by pushing the atoms around this vacancy. From the undistorted crystal, DFT reached the same energy. Four further starting structures for DFT had a new bond between two of the vacancy's anions. Those gave no clearly lower form. Also relaxed: Sr1 from its first guess, 0.45 eV higher (its largest move is Sr's 0.26 Å); Sr1 from a starting structure with bonded anions, 1.17 eV higher (its largest move is O's 2.55 Å and its shortest new contact is O–P at 1.82 Å)."]}, "run_times": {"this_property": ["The learned potential PET-OMat, relaxations of a supercell with a vacancy (63 atoms, 2 defect positions): 73 s on 16 vCPUs (Intel Xeon).", "r²SCAN relaxation in a fixed cell, 14 runs (2×2×2 k-mesh): from 16 s (63 atoms, 4 steps) to 67 s (63 atoms, spin-polarised, 5 steps) on 16 vCPUs (AMD EPYC), summing to 8.5 min.", "r²SCAN single point, 15 runs (63 atoms): from 21 s to 41 s (both of those: 2×2×2 k-mesh, spin-polarised) on 16 vCPUs (AMD EPYC), summing to 8.2 min.", "r²SCAN single point, 3 runs: from 8 s (16 atoms, 108 k-points) to 38 s (63 atoms, 2×2×2 k-mesh) on 4 vCPUs (AMD EPYC), summing to 80 s.", "r²SCAN single point, 3 runs: from 10 s (16 atoms, 32 k-points) to 5.6 min (63 atoms, 2×2×2 k-mesh, spin-polarised) on 4 vCPUs, summing to 8.8 min.", "Together these used 5.5 vCPU-hours.", "Its runs, timed or not, include those on the perfect crystal, but not any shared ones behind its element's energy."]}}